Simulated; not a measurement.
{"formula": "Ba2ScMoO6", "space_group": "P4_2/mnm", "property": "band gap", "method": {"name": "HSE06, without phonons or spin–orbit coupling", "program": "dft", "known_error": "In our one test on a magnet of a 4d or 5d metal HSE06's gap was about 2 eV wider than the measured one, and in 44 magnetic insulators of 3d metals it missed by 0.7 eV on average."}, "notes": ["Whether the gap is direct is left open, since the calculated cell is nearly 2 copies of a smaller one, whose bands it folds together.", "An atomic sphere holds only a third to three quarters of a 4d or 5d ion's spin.", "The remaining notes are on the crystal's structure and ground state.", "The gap in r²SCAN+U may be too narrow, but a U on Mo or W can also open a gap in a crystal that is really a metal.", "r²SCAN+U can choose the wrong magnetic order, or give one to a crystal that really has none.", "A U can give moments to a compound with one d electron that really has none, as it does the metal SrVO₃, and VO₂, whose ions really pair."], "caution": "Some of these results are doubtful; see the notes after them.", "values": {"band_gap_eV": 1.05, "gap_type": null, "least_direct_gap_eV": null, "sizes_of_the_largest_moments_within_atomic_spheres_μB": {"Mo": 0.5}}, "structure": {"cell": {"a": 5.781, "c": 8.243}, "sites": [["Ba", "4d", 0, 0.5, 0.25], ["Sc", "2a", 0, 0, 0], ["Mo", "2b", 0, 0, 0.5], ["O", "4e", 0, 0, 0.2551], ["O", "4f", 0.254, 0.254, 0], ["O", "4g", 0.2651, 0.7349, 0]], "relaxed_in": "r²SCAN+U (U = 2.7 eV on Mo)", "starting_structure": "a guess, made by putting other elements into a known structure and scaling its cell"}, "ground_state": {"method": "r²SCAN+U", "program": "dft", "energy_above_hull_meV_per_atom": 0, "band_gap_eV": 0.66, "magnetic_order": "ferromagnetic"}, "notes_on_the_results": {"notes": ["HSE06 can hold up moments and open a false gap in a compound of a 4d or 5d metal that is really a metal, as many ruthenates and molybdates are.", "The remaining notes are on the crystal's structure and ground state.", "The crystal's structure is within 0.1 Å of space group Fm-3m.", "The crystal's relaxation began in space group P2_1/c with 20 atoms in the primitive cell, and ended within 0.03 Å of the higher symmetry of space group P4_2/mnm."]}, "run_times": {"this_property": ["HSE06 single point with band energies, 2 runs (20 atoms, 24 k-points, bands at 4 k-points, spin-polarised): 39 to 42 s each on 16 vCPUs (AMD EPYC).", "PBEsol+U single point, 2 runs (20 atoms, 8 k-points, spin-polarised): 9 to 10 s each on 4 vCPUs (AMD EPYC).", "PBEsol+U search for the lowest filling of the orbitals (20 atoms, 8 k-points, spin-polarised, light settings): 2.5 min on 4 vCPUs (AMD EPYC).", "Together these used 33 vCPU-minutes."]}}